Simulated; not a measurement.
{"formula": "MgHg2S3", "space_group": "Cmc2_1", "property": "point defect", "of": {"defect": "S on Hg's site"}, "method": {"name": "HSE06 supercell at one k-point, with the atoms held where r²SCAN+rVV10 left them after a search in PBEsol, and corrected for its size", "program": "VASP 6.6.1, with our DFT code for the band gap and the permittivities, and pydefect 0.10.1 for the correction"}, "notes": ["Charges from +4 to −2 were calculated, in a supercell of 48 atoms whose images lie 9.8 Å apart. There, at one mean-value k-point, away from Γ, VASP relaxed 25 defect structures with PBEsol, and then, with r²SCAN+rVV10, the best at each charge that the defect held. A relaxation stops, often at its first step in the second functional, once it is predicted to gain under 4 meV more in the first or 8 meV in the second, and that gain is counted. One that runs out of steps may have up to 50 meV left. The size correction (after Kumagai and Oba) uses a static permittivity of 12.3 to 14.3 by axis.", "Only the nearest neighbours are listed, so longer bonds may be left out.", "The remaining notes are on the crystal's structure and ground state.", "Without spin–orbit coupling, a narrow gap in r²SCAN+rVV10 of a compound of Sb, Te, Hg or Tl can be too wide as well as too narrow."], "structure": {"cell": {"a": 12.297, "b": 7.113, "c": 6.719}, "sites": [["Mg", "4a", 0, 0.1656, 0], ["Hg", "8b", 0.1652, 0.3282, 0.4989], ["S", "4a", 0, 0.1514, 0.3625], ["S", "8b", 0.1608, 0.3306, 0.8799]], "relaxed_in": "r²SCAN+rVV10", "starting_structure": "a calculated one from the Alexandria database"}, "values": {"host_band_gap_eV": 1.75, "stable_charges": [2, 0, -2], "further_charges_may_be_stable": true, "transition_levels": [{"charges": "+2/0", "above_valence_band_eV": 0.76, "below_conduction_band_eV": 0.99}, {"charges": "0/-2", "above_valence_band_eV": 1.38, "below_conduction_band_eV": 0.38}]}, "ground_state": {"method": "r²SCAN+rVV10", "program": "our DFT code", "energy_above_hull_meV_per_atom": 53, "magnetic_order": "none"}, "notes_on_the_results": {"notes": ["VASP then ran HSE06 on six of the defect's structures and on the perfect cell, with the atoms held. Those are the states that were stable in r²SCAN or might become so, and the hybrid hasn't tested any other charge. The valence-band top is the perfect cell's highest level, moved by r²SCAN's step from its k-point to the true top, and the gap of 1.8 eV is HSE06's by our DFT code. These values leave out spin–orbit coupling, which narrows the ground state's gap by 0.03 eV.", "As the Fermi level rises through the gap, the defect's charge goes from +2 to 0, then −2. (+2/0) lies 0.76 eV above the valence-band top and 0.99 eV below the conduction-band bottom. It takes more than one electron at once, but there the charge +1 lies 0.02 eV higher, so near that a negative U isn't shown. (0/−2) lies 1.38 eV above the valence-band top and 0.38 eV below the conduction-band bottom. It takes more than one electron at once (negative U), and there the charge −1 lies 0.18 eV higher.", "Counting from the valence-band top, the study from r²SCAN+rVV10's energies, in the same gap, has (+2/+1) at 0.63 eV; (+1/0) at 0.69 eV; (0/−2) at 1.27 eV.", "At a charge of +2, it has 3 S at 2.01 to 2.18 Å, where Hg had 4 S at 2.56 Å (of which 1 S is now 2.99 Å away), and lies 0.3 Å off the site, and one S atom has moved 0.7 Å towards the defect's site. At a charge of 0, it has 3 S at 2.16 to 2.65 Å, where Hg had 4 S at 2.56 Å (of which 1 S is now 3.31 Å away), and lies 0.9 Å off the site. At a charge of −2, it has 1 S at 2.15 Å and 2 Mg at 2.49 Å, where Hg had 4 S at 2.56 Å (of which 3 S are now 2.95 to 3.63 Å away), and lies 1.9 Å off the site, and one S atom has moved 1.1 Å away from the defect's site."], "on_the_method": {"known_error": "This sort of defect wasn't checked systematically, but donors' levels deeper than 0.1 eV were 0.3 eV from measured ones on average, and anion vacancies' 0.5 eV."}}, "run_times": {"this_property": ["Our DFT code, r²SCAN single point, 2 runs (12 atoms): 12 s (36 k-points) and 14 s (128 k-points) on 4 vCPUs (AMD EPYC).", "Our DFT code, r²SCAN single point with band energies, 2 runs (12 atoms, 36 k-points): 11 s (bands at 4 k-points) and 29 s (bands at 57 k-points) on 4 vCPUs (AMD EPYC).", "Our DFT code, HSE06 single point (12 atoms, 64 k-points): 79 s on 16 vCPUs (AMD EPYC).", "Our DFT code, r²SCAN single point with band energies (12 atoms, 64 k-points, bands at 4 k-points): 18 s on 4 vCPUs (AMD EPYC).", "Our DFT code, r²SCAN DFPT Γ-point phonons, permittivity and Born charges with their ground state (12 atoms, 96 k-points, 288-point k-mesh for the density and further k-points of its own for the field's response): 2.7 min on 16 vCPUs (AMD EPYC).", "pydefect, finite-size charge corrections, 31 runs: 2 to 3 s each on 4 vCPUs, summing to 71 s.", "Its runs, timed or not, include those on the perfect crystal, and the semilocal search for the defect's structures."]}}